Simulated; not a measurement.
{"film": "amorphous In–Zn oxide (In:Zn = 5:1)", "defect": "an oxygen vacancy", "method": "Plane-wave PAW DFT in VASP 6.6.1, with the potentials In_d, Ga_d_GW, Zn, O and H, at 450 eV, in a periodic amorphous cell of about 72 metal atoms, made self-consistent at the one k-point (¼, ¼, ¼). Each run begins with a rough one in PBEsol, which in a charged cell gives a BRMIX warning, as it starts from neutral atoms. Every run is a single point at a structure that r²SCAN relaxed in our DFT code, in a cell that a learned potential had quenched. A defect's structure is a minimum from a search about one site. It needn't be the lowest there, nor its charge the stable one. The cell has one defect for about 100 O, and a uniform background cancels any charge. Its O are matched to the perfect film's by the least movement, which also names any vacant site, and a distance from the defect is from the nearest of that site and its H. r²SCAN and LAK are meta-GGAs, and HSE06 is a screened hybrid. A shift is a core electron's binding energy, as XPS sees it, less its element's mean in the perfect cell. An initial-state shift has no hole, and is that of the depth of r²SCAN's 1s level, for the metals too. A shift with the hole comes from the cost in total energy of taking an electron from one atom's O 1s, In 3d, Ga 2p or Zn 2p shell and out of the cell, while the valence electrons relax, without spin, and the atoms and the other core electrons are held. That cost less the 1s level's depth is set against its mean over eight O, or two atoms of that metal, drawn at random from the perfect cell, and the difference is added to the initial-state shift. A defect's cell is aligned with the perfect one on the levels of the half of the atoms that lie furthest from the defect. The atoms described are any hydroxyl's O, the nearest metal to any H on metal and, where electrons are trapped, the nearby metal or pair of metals whose spheres gain most s electrons in r²SCAN. Beside an H, those must also match the metals that hold the electrons in our DFT code. If that leaves no O or no metal, the most changed one is added, which is that within 4 Å whose 1s level the defect moves most, up or down. In, Ga and Zn count as bonded to O within 2.65, 2.35 and 2.5 Å, and to H within 2.45, 2.2 and 2.25, and H to O within 1.3.", "film's_making": "The film is modelled by 7 cubic, periodic and stoichiometric cells of 174 atoms, with no surface and no hydrogen of their own. A learned potential cooled each from a melt, at 30 K/ps from 1,900 to 700 K, at no pressure. Most compositions were cooled more slowly, but those like this one then tend to crystallise. 1 more of this film's cells was dropped for beginning to crystallise. r²SCAN relaxed the cells to zero pressure, though a cube keeps a shear stress of about 1 GPa, and aged them: it put a vacancy (neutral, and +2) or a proton at each O, or a hydride beside each metal atom, relaxed, undid that and relaxed again, and kept any form that was over 0.04 eV lower with no O–O or metal–metal bond. A wider search can still find lower ones. A sputtered or ALD film isn't made so, and its structure may differ.", "known_errors": "An initial-state shift can have the wrong sign beside a defect: in our first 450 or so defects, r²SCAN's hole added 0.4 to 1.0 eV at a hydroxyl, and took 0.3 to 1.0 eV from a metal with trapped electrons, 0.2 ± 0.1 from a hydride's metal and 0.1 ± 0.2 from an O beside a vacancy. Beside a charged defect that was alone, with no free carriers, the shifts would be roughly 0.2 eV higher for each positive charge and lower for each negative one, which can be 100% of them, and that isn't added. The few drawn atoms leave the zero of the shifts with a hole unsure by about 0.04 eV, or 8% of a shift of 0.5 eV. In five defects' cells, a cutoff of 600 eV or four k-points moved r²SCAN's shifts by at most 0.01 eV, or 2% of their mean size. Between gases, such shifts were within about 5% of those of PySCF with all electrons, though each metal had only two or three gases. No larger cell was tried, and no second code has repeated a film.", "lab_check": "Against hydroxyls' measured O 1s shifts in eight crystalline hydroxides and oxyhydroxides, r²SCAN's were 14% (0.16 eV) off on average, mostly too small, which passes our bar of 25%. LAK's and HSE06's were 12% off. In amorphous InGaZnO₄, ZnGa₂O₄ and ZnAl₂O₄, seven separations of O 1s from a metal's line, less the same in that metal's own oxide, were 92% (0.23 eV) off in r²SCAN, which misses that bar, though the sources themselves scatter by 0.1 to 0.3 eV. The shifts of metal–metal bonds in GaSe and InSe had the right sign and were 33% too small, but are too few for a test. No shift at a vacancy or a hydride was checked.", "series": "XPS shifts: oxygen vacancies in amorphous In–Zn oxide (In:Zn = 5:1)", "cell": {"name": "cell 2, site 136, from a later search", "atoms_with_no_defect": "In60 Zn12 O102", "side_Å": 13.31, "film's_density_g/cm³": 6.63}, "charge": "+2", "metals_about_the_vacant_site_in_the_perfect_film": "InZn2", "atoms_within_4_Å_of_the_defect_or_described_below,_by_their_numbers_in_this_cell,_xyz_in_Å": "the vacant site: 0.00 0.00 0.00; O 128: -1.48 0.44 0.47; Zn 64: -0.57 -1.04 1.65; Zn 70: -1.64 -0.31 -1.35; In 50: -0.18 1.80 1.39; O 88: 0.52 -2.34 0.96; O 79: -0.15 0.33 2.98; O 123: -2.39 -1.89 -0.36; O 115: -0.32 3.12 -0.28; O 141: 1.60 1.19 -2.53; Zn 66: -0.78 -3.12 -0.32; O 111: 2.82 1.87 -0.16; O 91: -1.13 -1.25 -2.98; In 33: 1.41 2.94 -1.41; In 39: 0.93 -1.59 -3.18; In 12: -3.47 -0.61 1.05; O 75: -2.24 -1.46 2.57; O 106: 1.51 2.67 2.15; O 169: 2.79 -1.43 -2.09; O 96: 0.62 -3.26 -1.80; O 83: -2.70 0.97 -2.49; In 13: 3.46 0.49 -1.53", "about_this_form": ["A wider search in r²SCAN has since found a lower form at this site and charge."], "atoms": [{"line": "O 1s of atom 128", "is": "the most changed O within 4 Å", "neighbours_(and_how_many_O_each_metal_has)": "Zn at 1.97 Å (4 O), In at 2.10 Å (5 O), Zn at 2.10 Å (4 O), In at 2.33 Å (6 O)", "from_the_defect_Å": 1.61, "in_the_perfect_film": "In at 2.18 Å (6 O), In at 2.18 Å (6 O), In at 2.39 Å (6 O), In at 2.50 Å (6 O)", "moved_from_there_Å": 1.51, "initial-state_shift_in_r²SCAN_eV": 0.46, "of_which_the_change_from_the_perfect_film_eV": 0.83, "shift_with_the_hole_eV": {"r²SCAN": 0.38, "LAK": 0.39, "HSE06": 0.37}}, {"line": "Zn 2p of atom 70", "is": "the most changed metal within 4 Å", "neighbours": "O at 1.95, 1.97, 2.01 and 2.02 Å; nearest metal Zn at 3.01 Å", "from_the_defect_Å": 2.14, "in_the_perfect_film": "O at 1.93, 2.00, 2.03 and 2.07 Å; nearest metal Zn at 3.15 Å", "moved_from_there_Å": 0.25, "initial-state_shift_in_r²SCAN_eV": 0.55, "of_which_the_change_from_the_perfect_film_eV": 0.57, "shift_with_the_hole_eV": {"r²SCAN": 0.55, "LAK": 0.59, "HSE06": 0.57}}], "other_atoms_within_4_Å": {"columns": "the atom (and its neighbours), its distance from the defect in Å, its initial-state shift in r²SCAN, and the change in that from the perfect film, in eV", "rows": ["Zn 64 (4 O) 2.03 0.30 0.41", "In 50 (5 O, was 6 O) 2.29 0.12 0.21", "O 88 (InZn2) 2.59 0.13 0.56", "O 79 (In3Zn) 3.00 0.39 0.21", "O 123 (InZn3) 3.07 -0.12 0.16", "O 115 (In3Zn) 3.15 0.00 0.14", "O 141 (In3) 3.22 -0.06 0.13", "Zn 66 (4 O) 3.23 -0.06 0.03", "O 111 (In3) 3.39 -0.11 0.22", "O 91 (In3Zn) 3.42 0.17 0.15", "In 33 (5 O) 3.55 0.23 0.06", "In 39 (5 O) 3.67 0.22 -0.01", "In 12 (6 O) 3.67 -0.15 0.47", "O 75 (In3Zn) 3.71 0.34 0.32", "O 106 (In3) 3.74 -0.15 0.30", "O 169 (In4) 3.76 0.58 0.03", "O 96 (In3Zn) 3.77 0.23 -0.04", "O 83 (In3Zn) 3.80 0.45 0.21", "In 13 (5 O) 3.82 0.08 0.08"]}, "initial-state_shifts_in_r²SCAN_of_the_cell's_101_O": {"mean_change_from_the_perfect_film_of_the_13_within_4_Å_eV": 0.25, "greatest_eV": {"here": 0.63, "at_the_same_sites_in_the_perfect_film": 0.62}, "number_over_+0.8_eV": {"here": 0, "at_the_same_sites_in_the_perfect_film": 0}}, "rough_addition_to_the_shifts_beside_the_defect_if_it_were_alone,_with_no_background_or_free_carriers,_as_a_point_charge_in_the_film's_calculated_static_permittivity_eV": 0.33, "mean_seconds_for_one_hole_on_16_vCPUs,_with_the_last_two_starting_from_r²SCAN's_orbitals": {"the start in PBEsol": 158, "r²SCAN": 244, "LAK": 444, "HSE06": 2036}, "run_times": ["r²SCAN ground state, with core levels and field gradients, in VASP, 2 runs (173 to 174 atoms): 627 to 699 s each on 16 vCPUs (AMD EPYC).", "single points with a core hole in r²SCAN, then LAK, then HSE06, in VASP, 2 runs (173 atoms): 2,560 to 3,205 s each on 16 vCPUs (Intel Xeon).", "LAK ground state, with core levels and field gradients, in VASP (173 atoms): 1,010 s on 16 vCPUs (Intel Xeon).", "HSE06 ground state, with core levels and field gradients, in VASP (173 atoms): 3,527 s on 16 vCPUs (Intel Xeon)."]}